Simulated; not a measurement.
{"formula": "Ti5Rh4Au", "space_group": "Pmmm", "property": "electric field gradients and quadrupole couplings", "method": {"name": "r²SCAN", "program": "dft", "known_error": "These runs use the DFT code's usual PAW data, as the ground state did."}, "notes": ["The gradients are for atoms at rest. Vzz is the tensor's principal value of largest size. A coupling is the size of eQVzz/h, for the isotope's tabulated quadrupole moment Q (Stone, IAEA, INDC(NDS)-0833, 2021). A site's number counts its element's sites in the structure's order.", "Spin–orbit coupling is left out, which can move the gradients at and beside Au. In our tests it moved some heavy elements' by next to nothing, and Bi's in Bi₂Se₃ by over half.", "The gradients are those of the magnetic state, whose order, uneven filling of the orbitals or slight distortion can give a site a gradient or an asymmetry that the structure's symmetry forbids. Where it makes a site's atoms differ, the largest is given. An NQR line leaves out the hyperfine field of that order, which would split it.", "The remaining notes are on the crystal's structure and ground state.", "r²SCAN can give a metal moments that are too large, or that the real one lacks, and can choose the wrong order."], "caution": "Some of these results are doubtful; see the notes after them.", "values": {"sites": {"Ti1": {"Vzz_1e21_V_per_m2": -1.05, "asymmetry": 0.43, "isotope": "49Ti", "quadrupole_coupling_size_MHz": 6.29, "highest_NQR_line_MHz": 1.32}, "Ti2": {"Vzz_1e21_V_per_m2": 1.36, "asymmetry": 0.53, "isotope": "49Ti", "quadrupole_coupling_size_MHz": 8.09, "highest_NQR_line_MHz": 1.68}, "Ti3": {"Vzz_1e21_V_per_m2": -0.58, "asymmetry": 0.44, "isotope": "49Ti", "quadrupole_coupling_size_MHz": 3.44, "highest_NQR_line_MHz": 0.722}, "Rh1": {"Vzz_1e21_V_per_m2": -2.95, "asymmetry": 0.05}, "Rh2": {"Vzz_1e21_V_per_m2": 0.53, "asymmetry": 0.67}, "Rh3": {"Vzz_1e21_V_per_m2": null}, "Rh4": {"Vzz_1e21_V_per_m2": 3.61, "asymmetry": 0.35}, "Au1": {"Vzz_1e21_V_per_m2": -14.1, "asymmetry": 0.15, "Vzz_axis": "along c", "isotope": "197Au", "quadrupole_coupling_size_MHz": 187, "highest_NQR_line_MHz": 93.7}, "Au2": {"Vzz_1e21_V_per_m2": 3.41, "asymmetry": 0.79, "Vzz_axis": "along b (towards a neighbouring Au)", "isotope": "197Au", "quadrupole_coupling_size_MHz": 45.1, "highest_NQR_line_MHz": 24.8}}}, "structure": {"cell": {"a": 2.937, "b": 5.915, "c": 17.481}, "sites": [["Ti", "2m", 0, 0.2336, 0], ["Ti", "4u", 0, 0.2374, 0.3871], ["Ti", "4u", 0, 0.2627, 0.1933], ["Rh", "2s", 0.5, 0, 0.1068], ["Rh", "2s", 0.5, 0, 0.2809], ["Rh", "2t", 0.5, 0.5, 0.0884], ["Rh", "2t", 0.5, 0.5, 0.2936], ["Au", "1d", 0.5, 0, 0.5], ["Au", "1h", 0.5, 0.5, 0.5]], "relaxed_in": "r²SCAN", "starting_structure": "a calculated one from the Alexandria database"}, "ground_state": {"method": "r²SCAN", "program": "dft", "energy_above_hull_meV_per_atom": 25, "magnetic_order": "antiferromagnetic", "kind_of_order_is_decided_in_this_method": false}, "notes_on_the_results": {"notes": ["In 10²¹ V/m², Vzz comes out as +0.31 (asymmetry 0.01) at Rh3. That isn't given as a value, since it changes much with the k-points.", "At Au1, a coarser mesh of k-points changes the gradient by 6%.", "At Au2, a coarser mesh of k-points changes the gradient by 9%.", "By Löwdin's projections in the DFT code, Au1's d orbitals hold 9.58 electrons, and dxy + dx²−y² − (dxz + dyz)/2 − dz² is +0.04, with z along the axis of Vzz; Au2's d orbitals hold 9.61 electrons, and dxy + dx²−y² − (dxz + dyz)/2 − dz² is −0.01, with z along the axis of Vzz. These counts move charge from anions to cations, so they compare only between sites with like neighbours, and to about 0.03 electron. A positive imbalance makes Vzz more positive, but uneven p orbitals, which aren't counted, often outweigh it.", "The gradient at Au1 and Au2 is less sure than the known error says. Those of linear gold(I) were 11 to 38% too small, and those of square-planar gold(III) up to 1.9 mm/s off, most of all where the measured one is near zero.", "At Ti1, Ti2, Ti3, Rh1, Rh2 and Rh4, a coarser mesh of k-points may change the gradient by up to a quarter, or by 0.04 × 10²¹ V/m² where it is small.", "The remaining notes are on the crystal's structure and ground state.", "The crystal's relaxation began in space group P4/mmm with 10 atoms in the primitive cell, and didn't keep that symmetry.", "Against the structure on which the magnetic orders were first compared, the lowest one's relaxation shifts atoms by up to 0.25 Å."]}, "run_times": {"this_property": ["r²SCAN single point with electric field gradients (40 atoms, 216 k-points, spin-polarised): 9.2 min on 16 vCPUs (Intel Xeon).", "r²SCAN single point with electric field gradients on a coarser k-mesh as a check (40 atoms, 84 k-points, spin-polarised): 3.0 min on 16 vCPUs (Intel Xeon).", "r²SCAN single point (40 atoms, 144 k-points, spin-polarised): 4.9 min on 16 vCPUs (AMD EPYC).", "Together these used 4.6 vCPU-hours."]}}